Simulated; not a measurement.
{"formula": "AgAuSn4", "space_group": "P2/m", "property": "Mössbauer parameters", "of": {"nucleus": "119Sn"}, "method": {"name": "r²SCAN", "program": "dft", "known_error": "In our tests its isomer shifts missed 27 measured ones by 0.12 mm/s on average, and its splittings were typically a quarter off, and too large for tin(II)."}, "notes": ["The parameters are for atoms at rest. Velocities are for the γ ray of 23.87 keV. The splitting has the sign of eQVzz, for the excited level's tabulated quadrupole moment Q of −132 mb (Stone, IAEA, INDC(NDS)-0833, 2021). A site's number counts its element's sites in the structure's order.", "The isomer shift is against CaSnO₃ or SnO₂, from the density at the nucleus by a straight line that is fitted to the measured shifts of 27 sites. How well it ranks similar crystals hasn't been tested.", "Spin–orbit coupling is left out, which can move the gradients at and beside Au and Sn. In our tests it moved some heavy elements' by next to nothing, and Bi's in Bi₂Se₃ by over half.", "The remaining notes are on the crystal's structure and ground state.", "r²SCAN puts grey tin, the reference for Sn, about 0.1 eV per atom too far below white tin, the metal (against the real difference in Mehl et al., arXiv:2010.07168). So a metal's formation energy can be about 0.1 eV too high for each Sn atom, as our fit to measured intermetallics also finds, with a wide scatter. That changes its energy above the hull only where elemental Sn is a competing phase."], "values": {"sites": {"Sn1": {"isomer_shift_mm_per_s": 2.62, "quadrupole_splitting_mm_per_s": 0.26, "Vzz_1e21_V_per_m2": -2.86, "asymmetry": 0.7, "Vzz_axis": "towards a neighbouring Ag"}, "Sn2": {"isomer_shift_mm_per_s": 2.62, "quadrupole_splitting_mm_per_s": -0.33, "Vzz_1e21_V_per_m2": 4.0, "asymmetry": 0.15, "Vzz_axis": "towards a neighbouring Au"}}, "mean_isomer_shift_mm_per_s": 2.62}, "structure": {"cell": {"a": 4.777, "b": 4.69, "c": 6.818, "beta": 94.22}, "sites": [["Ag", "1a", 0, 0, 0], ["Au", "1h", 0.5, 0.5, 0.5], ["Sn", "2m", 0.482, 0, 0.7513], ["Sn", "2n", 0.0153, 0.5, 0.744]], "relaxed_in": "r²SCAN", "starting_structure": "a calculated one from the Alexandria database"}, "ground_state": {"method": "r²SCAN", "program": "dft", "energy_above_hull_meV_per_atom": 96, "magnetic_order": "none"}, "notes_on_the_results": {"notes": ["By Löwdin's projections, Sn1's valence shell holds 1.67 s and 2.54 p electrons, of which the p orbital along the axis of Vzz holds 0.87 electrons, and the two across it 0.84 each on average; Sn2's valence shell holds 1.67 s and 2.55 p electrons, of which the p orbital along the axis of Vzz holds 0.82 electrons, and the two across it 0.86 each on average. These counts move charge from anions to cations, so they compare only between sites with like neighbours, and to about 0.03 electron. In our tests an imbalance of under 0.2 electron followed the gradient poorly. In a few test crystals an s electron was worth about +3.6 mm/s of shift, and a p electron −0.4.", "The remaining notes are on the crystal's structure and ground state.", "The crystal's relaxation began in space group P-1 with 6 atoms in the primitive cell, and ended within 0.03 Å of the higher symmetry of space group P2/m."]}, "run_times": {"this_property": ["r²SCAN single point with electric field gradients, 2 runs (6 atoms): 14 s (1,260 k-points) and 23 s (2,574 k-points) on 16 vCPUs (AMD EPYC).", "r²SCAN single point (6 atoms, 594 k-points): 32 s on 4 vCPUs (AMD EPYC).", "Together these used 12 vCPU-minutes."]}}